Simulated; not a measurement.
{"material": "amorphous SiO₂/largely crystalline HfO₂ with an oxide layer of 50% In and 50% Sn", "family": "dipole layers between amorphous silica and largely crystalline hafnia", "design": {"dopant": "Sn", "codopant": "In", "share": 50}, "added_cations_1e14_per_cm2": {"In": 3.63, "Sn": 3.63}, "method": "Learned potentials made this structure. NEP89 quenched the two films, and PET-MAD relaxed them, and then, with every mass set to 25 u, melted the middle of the stack at 5000 K, held it at 3200 K for 4.5 ps, cooled it to 1400 K in 9 ps and then to 100 K, and relaxed it. r²SCAN at 500 eV (PAW, Γ point, dipole correction) then relaxed it for up to 12 steps, towards 0.12 eV/Å. Atoms tagged 0 stayed where the potentials put them, and those tagged 2 moved as one body. The undoped stacks' and crystalline oxides' values were calculated beforehand in the DFT code, with the same PAW files. A threshold shift is the vacuum step of a blank, which is the same stack with a layer of HfO₂, less this stack's.", "check_against_measurements": "This method missed its check: for six elements, differences between mean shifts were 0.32 V off, where 0.25 was allowed and predicting no change gives 0.44. That supports a large change's direction, and not its size. The other quantities are unchecked. No measured shift was compared for In. No measured shift was compared for Sn.", "limits": "There is no silicon channel, gate metal or fixed charge, and the layer was put at the interface by hand. The potentials have no explicit long-range electrostatics. PET-MAD's energies favour large dipoles more than r²SCAN's do, so it probably exaggerates differences between layers. The slab's free faces can set its gap. The melt's height is fixed by an assumed volume for each oxide, which the added thickness mostly repeats.", "note": "This is one small glass. Its step scatters from glass to glass by 0.6 to 1.2 V, depending on the layer, so only the mean of many is a prediction. A state's shares are as the DFT code divides it among the atoms, and another division would give other shares.", "zero_of_the_shifts": "The blank only adds HfO₂ to HfO₂, which should shift nothing, yet its vacuum step lies 0.26 ± 0.05 V from that of the stack with no layer, for an unknown cause. So the zero of these shifts is unsure by about that much, and those from the blank were mostly more negative than the measured ones. This layer's mean shift is negative from the blank and positive from the stack with no layer, so the calculation doesn't show which way it moves a threshold.", "threshold_shift_of_all_cells_V": {"mean": -0.106, "standard_error": 0.069, "cells": 125, "mean_from_the_stack_with_no_layer": 0.149}, "r2SCAN": {"vacuum_step_hafnia_less_silica_eV": -0.862, "slab_gap_eV": 2.988, "highest_filled_state_shares": {"O": 0.96, "Si": 0.01, "Hf": 0.02, "Sn": 0.0, "In": 0.01}, "lowest_empty_state_shares": {"O": 0.58, "Si": 0.02, "Hf": 0.06, "Sn": 0.19, "In": 0.16}, "threshold_shift_V": 0.408, "largest_force_left_eV_per_angstrom": 0.092, "dopants": {"In": {"effective_coordination_number": 4.59, "oxygen_bond_angstrom": 2.122, "share_of_its_oxygens_on_Si": 0.44, "share_of_its_oxygens_on_Hf": 0.67}, "Sn": {"effective_coordination_number": 5.68, "oxygen_bond_angstrom": 2.085, "share_of_its_oxygens_on_Si": 0.0, "share_of_its_oxygens_on_Hf": 0.89}}, "Si_O_Si_bridges": 43, "oxygens_on_one_Si": 10, "O_O_bonds": 0}, "structure_from_the_learned_potentials": {"cell_angstrom": [10.5, 10.5, 29.0], "elements": "O O Si Si Si O O O Si O O Si O O Si O Si O Si Si O O O O O Si O Si O O O O Si O Si Si O O Si O O O O Si O O O O O O Si O O Si O O O O O O Si O Si O Si Si O O O Si Si O O O O O O O Hf O O Hf O Hf O Hf Hf O Hf O Hf Hf O O Hf O O O Hf O O O O O O Hf O O Hf O O Hf O O Hf O Hf O Hf O Hf Hf Hf O Hf O Hf O O O Hf O O O O O O O O O Hf O O Hf Sn Sn O In Sn O O O O In O O O O O O Sn In O In O O", "tags": "1110001110011001101110100001111000000010001001111010111100111110101110002211112111212211122112112221222112211121111121111221221112121211221111121111111111111111111111", "positions_angstrom": [[4.984, 6.751, 12.617], [9.4, 0.54, 10.716], [0.782, 6.266, 10.86], [5.177, 0.056, 6.742], [10.236, 8.836, 7.128], [8.065, 0.122, 8.441], [1.407, 2.428, 12.633], [9.643, 0.974, 13.524], [6.2, 0.299, 12.448], [1.141, 4.42, 7.521], [4.697, 5.555, 5.561], [0.708, 3.108, 11.367], [7.513, 1.311, 12.554], [2.021, 5.082, 5.156], [1.091, 3.98, 5.955], [3.409, 9.167, 12.292], [6.365, 7.632, 12.709], [6.965, 6.523, 6.704], [9.026, 9.963, 9.568], [4.826, 4.174, 9.283], [1.178, 6.367, 9.293], [5.476, 10.496, 8.305], [7.98, 6.704, 9.088], [4.266, 1.364, 6.342], [8.49, 2.088, 6.712], [3.159, 6.142, 5.687], [2.283, 10.496, 5.371], [5.088, 1.054, 9.55], [1.036, 4.712, 11.301], [1.166, 2.216, 10.052], [5.323, 4.783, 10.717], [9.384, 10.019, 6.332], [2.674, 8.983, 5.885], [4.204, 9.258, 6.462], [2.622, 1.268, 6.355], [8.585, 3.684, 6.368], [8.774, 4.814, 7.549], [2.877, 6.382, 7.274], [2.063, 0.942, 9.547], [6.706, 0.15, 6.135], [2.934, 7.616, 5.003], [1.292, 8.655, 6.716], [9.21, 3.178, 15.151], [8.154, 0.487, 6.863], [1.854, 2.555, 5.776], [8.325, 8.836, 10.459], [3.564, 1.083, 10.039], [6.33, 9.199, 12.407], [5.33, 2.615, 9.204], [9.471, 7.399, 6.935], [6.239, 7.342, 15.684], [7.084, 4.106, 5.777], [7.281, 6.874, 11.64], [9.072, 1.405, 12.048], [5.808, 0.642, 10.929], [2.355, 9.935, 15.088], [10.009, 3.853, 5.522], [5.543, 4.683, 7.925], [4.422, 7.09, 18.356], [9.729, 6.577, 11.039], [8.365, 7.235, 10.54], [2.862, 8.172, 20.234], [1.927, 9.13, 11.607], [2.164, 1.002, 7.915], [5.264, 5.082, 12.341], [2.068, 5.464, 8.337], [9.586, 2.892, 11.618], [1.701, 9.976, 10.218], [6.666, 4.733, 13.106], [8.352, 6.4, 7.567], [6.032, 5.204, 6.451], [10.206, 9.215, 8.708], [9.367, 3.236, 22.352], [1.862, 10.096, 21.734], [9.768, 1.571, 20.36], [1.192, 4.493, 15.552], [2.053, 0.026, 18.52], [7.373, 3.063, 18.12], [3.304, 8.497, 22.182], [0.139, 8.484, 19.695], [7.76, 10.313, 19.527], [1.128, 6.776, 19.812], [9.946, 8.58, 23.997], [5.833, 3.66, 20.852], [1.892, 1.502, 23.658], [3.073, 1.46, 21.996], [1.192, 0.89, 13.898], [5.016, 5.608, 21.092], [5.726, 3.906, 17.103], [4.121, 3.278, 22.148], [8.679, 1.317, 22.148], [0.566, 10.432, 20.038], [4.343, 0.038, 17.332], [6.803, 4.653, 22.893], [5.934, 10.262, 20.974], [1.6, 7.494, 11.551], [9.758, 6.93, 22.111], [7.205, 7.643, 23.924], [5.929, 6.517, 22.972], [6.668, 3.214, 15.453], [9.872, 10.072, 21.857], [1.497, 3.452, 21.859], [1.973, 8.548, 23.812], [6.75, 1.828, 21.247], [9.226, 5.255, 16.913], [0.618, 6.823, 23.572], [1.716, 6.712, 21.874], [2.058, 1.752, 20.237], [6.041, 6.945, 19.744], [1.894, 2.95, 17.95], [1.885, 4.927, 23.882], [3.53, 1.726, 18.445], [6.97, 8.371, 16.674], [9.415, 6.072, 14.428], [7.894, 4.815, 14.7], [2.341, 5.002, 20.101], [8.712, 5.14, 22.113], [10.159, 5.217, 20.011], [1.021, 3.488, 19.763], [2.491, 8.444, 17.297], [3.85, 9.13, 18.662], [3.016, 5.073, 22.173], [0.504, 3.285, 23.553], [4.617, 7.625, 15.554], [8.375, 8.44, 22.518], [9.888, 1.32, 23.84], [8.394, 8.91, 17.94], [1.311, 6.19, 17.817], [7.777, 4.301, 20.493], [7.372, 10.233, 22.516], [3.148, 6.544, 16.922], [9.908, 5.111, 23.893], [8.05, 7.189, 18.926], [5.389, 8.288, 21.735], [7.406, 6.869, 21.459], [2.804, 1.972, 14.64], [3.934, 6.663, 23.234], [4.3, 10.421, 22.42], [4.037, 4.885, 16.286], [10.088, 8.348, 16.646], [8.467, 1.455, 18.552], [5.781, 8.919, 19.369], [4.779, 3.132, 19.243], [0.68, 10.17, 23.446], [0.256, 3.056, 16.509], [0.135, 6.387, 15.938], [0.967, 9.806, 12.706], [7.888, 1.531, 14.983], [1.063, 9.812, 16.847], [5.668, 0.638, 13.961], [1.996, 6.891, 15.142], [7.981, 0.529, 16.798], [3.228, 4.563, 9.129], [3.039, 3.987, 14.663], [4.47, 2.399, 16.769], [10.016, 10.484, 18.196], [9.91, 3.063, 18.33], [6.572, 5.757, 15.994], [6.923, 7.515, 14.217], [3.965, 4.381, 12.946], [8.427, 4.972, 18.699], [3.176, 8.185, 14.06], [0.492, 1.104, 15.906], [4.239, 0.755, 15.425], [6.339, 5.287, 18.621], [4.31, 0.48, 19.952]]}, "structure_after_r2SCAN": {"cell_angstrom": [10.5, 10.5, 29.0], "elements": "O O Si Si Si O O O Si O O Si O O Si O Si O Si Si O O O O O Si O Si O O O O Si O Si Si O O Si O O O O Si O O O O O O Si O O Si O O O O O O Si O Si O Si Si O O O Si Si O O O O O O O Hf O O Hf O Hf O Hf Hf O Hf O Hf Hf O O Hf O O O Hf O O O O O O Hf O O Hf O O Hf O O Hf O Hf O Hf O Hf Hf Hf O Hf O Hf O O O Hf O O O O O O O O O Hf O O Hf Sn Sn O In Sn O O O O In O O O O O O Sn In O In O O", "tags": "1110001110011001101110100001111000000010001001111010111100111110101110002211112111212211122112112221222112211121111121111221221112121211221111121111111111111111111111", "positions_angstrom": [[5.0, 6.65, 12.555], [9.475, 0.523, 10.63], [0.828, 6.224, 10.847], [5.177, 0.056, 6.742], [10.236, 8.836, 7.128], [8.065, 0.122, 8.441], [1.396, 2.515, 12.772], [9.757, 0.783, 13.396], [6.267, 0.144, 12.348], [1.141, 4.42, 7.521], [4.697, 5.555, 5.561], [0.723, 3.062, 11.416], [7.588, 1.144, 12.49], [2.021, 5.082, 5.156], [1.091, 3.98, 5.955], [3.5, 9.083, 12.232], [6.394, 7.526, 12.63], [6.965, 6.523, 6.704], [9.02, 9.939, 9.547], [4.806, 4.149, 9.242], [1.155, 6.363, 9.27], [5.476, 10.496, 8.305], [8.051, 6.684, 9.099], [4.266, 1.364, 6.342], [8.49, 2.088, 6.712], [3.159, 6.142, 5.687], [2.283, 10.496, 5.371], [5.09, 1.043, 9.54], [1.015, 4.66, 11.249], [1.212, 2.083, 10.172], [5.368, 4.782, 10.619], [9.384, 10.019, 6.332], [2.674, 8.983, 5.885], [4.204, 9.258, 6.462], [2.622, 1.268, 6.355], [8.585, 3.684, 6.368], [8.774, 4.814, 7.549], [2.877, 6.382, 7.274], [2.111, 0.866, 9.542], [6.706, 0.15, 6.135], [2.934, 7.616, 5.003], [1.292, 8.655, 6.716], [9.147, 2.821, 15.005], [8.154, 0.487, 6.863], [1.854, 2.555, 5.776], [8.318, 8.826, 10.451], [3.588, 1.069, 10.086], [6.321, 9.055, 12.192], [5.295, 2.592, 9.148], [9.471, 7.399, 6.935], [6.24, 7.071, 15.557], [7.084, 4.106, 5.777], [7.346, 6.755, 11.612], [9.143, 1.305, 11.998], [5.859, 0.635, 10.884], [2.305, 9.552, 14.878], [10.009, 3.853, 5.522], [5.543, 4.683, 7.925], [4.332, 6.616, 18.15], [9.827, 6.692, 11.079], [8.421, 7.227, 10.546], [2.739, 7.702, 19.999], [2.073, 9.012, 11.458], [2.164, 1.002, 7.915], [5.249, 4.976, 12.239], [2.068, 5.464, 8.337], [9.603, 2.827, 11.63], [1.882, 9.802, 10.034], [6.626, 4.569, 12.989], [8.352, 6.4, 7.567], [6.032, 5.204, 6.451], [10.206, 9.215, 8.708], [9.278, 2.73, 22.124], [1.772, 9.59, 21.505], [9.699, 1.087, 20.148], [1.172, 4.103, 15.378], [2.011, -0.458, 18.315], [7.289, 2.621, 17.861], [3.215, 7.991, 21.954], [-0.017, 8.005, 19.384], [7.745, 9.807, 19.287], [1.05, 6.31, 19.582], [9.857, 8.074, 23.769], [5.762, 3.167, 20.664], [1.803, 0.996, 23.43], [2.984, 0.954, 21.767], [1.288, 0.637, 13.745], [4.939, 5.115, 20.867], [5.627, 3.498, 16.859], [4.032, 2.772, 21.92], [8.59, 0.811, 21.92], [0.484, 9.962, 19.814], [4.324, -0.375, 17.183], [6.714, 4.147, 22.665], [5.83, 9.778, 20.773], [1.8, 7.35, 11.526], [9.669, 6.424, 21.883], [7.116, 7.137, 23.695], [5.84, 6.011, 22.744], [6.604, 2.907, 15.235], [9.783, 9.566, 21.629], [1.408, 2.946, 21.631], [1.884, 8.042, 23.584], [6.683, 1.322, 20.999], [9.216, 4.84, 16.706], [0.529, 6.317, 23.344], [1.626, 6.206, 21.645], [1.945, 1.258, 20.019], [5.958, 6.477, 19.524], [1.801, 2.521, 17.778], [1.795, 4.421, 23.653], [3.453, 1.296, 18.269], [6.94, 8.007, 16.65], [9.397, 5.736, 14.236], [7.89, 4.49, 14.552], [2.238, 4.523, 19.881], [8.623, 4.634, 21.885], [10.074, 4.76, 19.78], [0.912, 3.016, 19.574], [2.466, 8.02, 17.021], [3.768, 8.667, 18.443], [2.926, 4.567, 21.945], [0.415, 2.779, 23.325], [4.608, 7.291, 15.405], [8.285, 7.934, 22.29], [9.799, 0.814, 23.612], [8.468, 8.425, 17.841], [1.284, 5.786, 17.584], [7.697, 3.806, 20.25], [7.282, 9.727, 22.288], [3.13, 6.113, 16.645], [9.819, 4.605, 23.665], [7.999, 6.688, 18.75], [5.3, 7.782, 21.507], [7.313, 6.369, 21.239], [3.074, 1.532, 14.208], [3.845, 6.157, 23.005], [4.211, 9.915, 22.192], [4.004, 4.474, 15.95], [10.094, 7.945, 16.396], [8.38, 1.018, 18.327], [5.68, 8.457, 19.192], [4.688, 2.684, 19.072], [0.591, 9.664, 23.218], [0.183, 2.711, 16.342], [0.142, 6.005, 15.727], [1.003, 9.706, 12.423], [7.806, 1.201, 14.835], [1.05, 9.414, 16.6], [5.824, 0.366, 13.912], [1.994, 6.473, 14.85], [7.986, 0.155, 16.58], [3.211, 4.55, 9.12], [2.916, 3.586, 14.302], [4.376, 1.988, 16.595], [10.007, 10.086, 17.958], [9.802, 2.638, 18.142], [6.592, 5.487, 15.775], [6.925, 7.491, 14.139], [3.891, 4.312, 12.726], [8.343, 4.519, 18.463], [3.204, 7.782, 13.811], [0.626, 0.8, 15.731], [4.278, 0.315, 15.282], [6.261, 4.847, 18.366], [4.209, 0.04, 19.784]]}, "run_times": ["melt and quench of 2 cells with the learned potential PET-MAD, 64 runs (166 atoms): 2,500 to 6,075 s each on 4 vCPUs (AMD EPYC, Intel Xeon).", "r²SCAN relaxation, 127 runs (166 atoms): 131 to 1,155 s each on 16 vCPUs (AMD EPYC, Intel Xeon).", "HSE06 single point, 4 runs (166 atoms): 437 to 1,219 s each on 16 vCPUs (AMD EPYC, Intel Xeon)."]}